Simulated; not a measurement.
{"formula": "Ti3Mn2Pt", "space_group": "P4/mmm", "property": "phonon-limited electrical resistivity", "method": {"name": "Harmonic phonons and their coupling to the electrons by linear response in r²SCAN, without spin–orbit coupling, and then the Boltzmann equation, whose result our own script scales to the converged plasma energy", "program": "dft", "known_error": "In our tests it gave 0.35 to 1.6 times the measured resistivities of 37 compounds, and typically 0.85 times."}, "notes": ["Its metals are perfectly ordered here, and a real alloy of them may not be. The resistivity is the ordered model's. Scattering by disorder is left out, and can far outweigh the phonons', so the disordered alloy's may be many times higher.", "The mesh of phonons stands for a supercell 12 Å wide. The electrons' smearing of 0.4 eV, with which the phonons were calculated, can hide a weak charge-density wave. For the sums over the Fermi surface, the phonons and their coupling were interpolated onto a much denser mesh.", "The resistivity that is given without an axis is the inverse of the conductivity's mean over directions, the mean free path is a mean too, and the plasma energy a root mean square.", "Spin–orbit coupling is left out, which may matter with Pt.", "In our tests on 20 superconductors, λ in r²SCAN was typically 1.5 times the value inferred from experiment."], "caution": "Some of these results are doubtful; see the notes after them.", "structure": {"cell": {"a": 3.022, "c": 9.089}, "sites": [["Ti", "1a", 0, 0, 0], ["Ti", "2g", 0, 0, 0.3136], ["Mn", "2h", 0.5, 0.5, 0.1673], ["Pt", "1d", 0.5, 0.5, 0.5]], "relaxed_in": "r²SCAN", "starting_structure": "a calculated one from the Open Quantum Materials Database"}, "values": {"resistivity_300K_microohm_cm": 12, "resistivity_by_axis_300K_microohm_cm": {"a": 10, "c": 17}, "resistivity_rise_300K_percent_per_K": 0.37, "resistivity_77K_microohm_cm": 1.8, "resistivity_of_8nm_wire_along_best_of_three_axes_300K_microohm_cm": 25, "current_weighted_mean_free_path_300K_nm": 23, "drude_lifetime_300K_fs": 37, "electronic_thermal_conductivity_by_wiedemann_franz_300K_W_per_m_K": 62, "plasma_energy_eV": 3.3, "plasma_energy_by_axis_eV": {"a": 3.6, "c": 2.7}, "root_mean_square_fermi_speed_1e6_m_per_s": 0.54, "states_of_both_spins_at_fermi_level_per_eV_per_atom": 0.2, "electron_phonon_coupling_lambda": 0.11, "transport_electron_phonon_coupling": 0.11, "phonon_energy_below_which_half_of_the_transport_coupling_lies_meV": 14, "phonon_energy_below_which_half_of_the_resistivity_at_77K_lies_meV": 12}, "ground_state": {"method": "r²SCAN", "program": "dft", "energy_above_hull_meV_per_atom": 15, "magnetic_order": "none"}, "notes_on_the_results": {"notes": ["A separate calculation in PBEsol, with spin–orbit coupling, gave 23 μΩ cm at 300 K, so either value may be well off.", "The density of states is averaged over much less than 0.1 eV, and a mean over that range differs from it.", "In μΩ cm, the resistivity is 1207 times the transport coupling, λ_tr, over the square of the plasma energy in eV, times 0.94 for how fully 300 K excites the phonons, and times 1.05 for the rest: the current favours the states that scatter least, and the bands change within kT of the Fermi level. The rise with temperature and the value at 77 K are by Ziman's formula, which at 77 K lay 10 to 80% above the full Boltzmann equation in our tests.", "The wire is a square one along a, the best of three directions at right angles, whose walls scatter every electron diffusely. Wires in other directions may differ: in our two tests on cubic metals, they gave up to 7% more in NiAl, and about twice as much in ReO₃.", "The mean free path isn't scaled to the converged plasma energy, and its convergence with the mesh for the Fermi surface wasn't checked. With an eighth of the points on the mesh for the Fermi surface, the resistivity comes out 6% higher, and changes by up to 8% along single directions, and the wire's differs by 5%. That is usually mostly the coarser mesh's own error, and no error bar. The full mesh's density of states is within 3% of the converged one. The phonons' own mesh wasn't refined. At q = (0, 0, 0.5), q = (0.5, 0, 0.5) and q = (0.5, 0.5, 0.5) in the reciprocal axes of the cell that is given, where a distortion would double the primitive cell, the phonons are merely interpolated, so an instability there could be missed."]}, "run_times": {"this_property": ["r²SCAN single point, 2 runs (6 atoms): 6 s (128 k-points) and 17 s (1,024 k-points) on 4 vCPUs (Intel Xeon).", "r²SCAN relaxation (6 atoms, 432 k-points, 5 steps): 10 s on 4 vCPUs (Intel Xeon).", "r²SCAN relaxation (6 atoms, 1,024 k-points, 5 steps): 13 s on 16 vCPUs (Intel Xeon).", "r²SCAN DFPT electron–phonon coupling with its ground state, Boltzmann resistivity and Eliashberg equations (6 atoms, 432 k-points, 16-point q-mesh, 8,192-point fine k- and q-mesh): 17 min on 60 vCPUs (Intel Xeon).", "Together these used 17 vCPU-hours."]}}